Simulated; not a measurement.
{"formula": "TiNb2Au", "space_group": "P4mm", "property": "relaxed structure and formation energy", "method": {"name": "r²SCAN", "program": "our DFT code", "known_error": "On alloys and other crystals with few anions or none in our tests, it missed measured formation enthalpies by 0.05 eV per atom and volumes by 1.5% on average. Its competing phases and elements may have used any of our builds. Put on one zero, their energies agreed within 0.13 meV per atom in nine of ten, but about one magnetic run in fifty ended in another state."}, "notes": ["A learned potential took the relaxation's first steps, and DFT finished it. No distortion of lower symmetry was looked for, except any that an order of spins or orbitals brings, so the crystal may be unstable against one.", "The values with spin–orbit coupling rest on a further run, with no atom moved. All the others leave it out. In our tests on six compounds, our DFT code and VASP differed by 0.01 eV per atom on average in the coupling's effect on the formation energy.", "The hull is built from a list of measured and predicted phases of these elements, in the same method. Most of those were relaxed by a learned potential and then loosely by DFT, which in a few left the potential's cell as it was.", "In our tests the cohesive energies of 22 transition metals missed by 0.4 eV per atom on average, and a compound carries its elements' errors in proportion.", "The states at the Fermi level are averaged over about 0.1 eV.", "A label such as Nb1 counts that element's sites, in the structure's order.", "The formation energy is relative to ω-Ti (lower in r²SCAN than its usual form), bcc Nb and fcc Au."], "structure": {"cell": {"a": 3.343, "c": 6.248}, "sites": [["Ti", "1a", 0, 0, 0], ["Nb", "1a", 0, 0, 0.4779], ["Nb", "1b", 0.5, 0.5, 0.2427], ["Au", "1b", 0.5, 0.5, 0.751]], "relaxed_in": "r²SCAN", "before_relaxation": {"source": "a calculated one from the Alexandria database", "space_group": "P4mm", "cell": {"a": 3.363, "c": 6.274}, "sites": [["Ti", "1a", 0, 0, 0], ["Nb", "1a", 0, 0, 0.4754], ["Nb", "1b", 0.5, 0.5, 0.241], ["Au", "1b", 0.5, 0.5, 0.7505]]}}, "values": {"formation_energy_eV_per_atom": -0.18, "energy_above_hull_meV_per_atom": 67, "cohesive_energy_eV_per_atom": 5.42, "band_gap_eV": 0.0, "states_at_fermi_level_per_eV_per_atom": 0.89, "unenhanced_sommerfeld_coefficient_mJ_per_K2_per_mol_of_atoms": 2.1, "density_g_per_cm3": 10.24, "volume_Å3_per_atom": 17.45, "magnetic_order": "none", "formation_energy_with_spin_orbit_eV_per_atom": -0.201, "band_gap_with_spin_orbit_eV": 0.0, "states_at_fermi_level_with_spin_orbit_per_eV_per_atom": 0.92, "dimensions_of_bonding": 3, "is_polar": true, "nearest_neighbours_Å": {"Nb–Nb": 2.78, "Ti–Nb": 2.81, "Ti–Au": 2.83}, "neighbours": {"Ti": "6 Nb (4 at 2.81, 1 at 2.99 and 1 at 3.26 Å), 4 Au at 2.83 Å and 4 Ti at 3.34 Å", "Nb1": "8 Nb (4 at 2.78 and 4 at 3.34 Å), 4 Au at 2.92 Å and 2 Ti at 2.99 and 3.26 Å", "Nb2": "8 Nb (4 at 2.78 and 4 at 3.34 Å), 4 Ti at 2.81 Å and 2 Au at 3.07 and 3.18 Å", "Au": "4 Ti at 2.83 Å, 6 Nb (4 at 2.92, 1 at 3.07 and 1 at 3.18 Å) and 4 Au at 3.34 Å"}, "lowest_mixture_of_other_formulas": [{"formula": "Ti3Nb3Au2", "space_group": "R32", "share_of_atoms": 0.545, "formation_energy_eV_per_atom": -0.301, "structure_is_by_analogy": true}, {"formula": "Nb13Au3", "space_group": "Pmmm", "share_of_atoms": 0.364, "formation_energy_eV_per_atom": -0.11, "structure_is_by_analogy": true}, {"formula": "TiAu", "space_group": "Pmma", "share_of_atoms": 0.091, "formation_energy_eV_per_atom": -0.478, "structure_is_from": "the Materials Project"}], "energy_above_that_mixture_meV_per_atom": 67}, "notes_on_the_results": {"notes": ["Another structure of this formula, one from our own calculations in space group Ama2, lies 67 meV per atom below the crystal. That structure has a formation energy of −0.247 eV per atom and 17.3 Å³ per atom, and is listed with 8 atoms in its primitive cell. On its own mesh of k-points, that structure's gap is zero in r²SCAN.", "No lower state came from starting with parallel or opposed spins."]}, "run_times": {"relaxation_and_ground_state": ["The learned potential PET-MAD, first guess at the structure, which DFT may not use (4 atoms): 24 s on 4 vCPUs (Intel Xeon).", "Our DFT code, r²SCAN single point, 15 runs: from 5 s (4 atoms, 512 k-points, light settings) to 29 s (8 atoms, 256 k-points, spin-polarised, light settings) on 4 vCPUs (AMD EPYC), summing to 3.6 min.", "Our DFT code, r²SCAN relaxation (4 atoms, 512 k-points, 5 steps): 13 s on 4 vCPUs (AMD EPYC).", "Our DFT code, r²SCAN relaxation (4 atoms, 3,072 k-points, 6 steps): 17 s on 16 vCPUs (AMD EPYC).", "Our DFT code, r²SCAN single point with band energies (4 atoms, 648 k-points, bands at 269 k-points): 10 s on 4 vCPUs (AMD EPYC).", "Our DFT code, r²SCAN single point with density of states (4 atoms, 2,000 k-points): 18 s on 4 vCPUs (AMD EPYC).", "Our DFT code, r²SCAN+SOC single point with density of states (4 atoms, 2,000 k-points): 17 s on 16 vCPUs (AMD EPYC).", "Together these used 28 vCPU-minutes."]}}